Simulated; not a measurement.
{"formula": "WP2", "space_group": "Cmc2_1", "property": "surface energy and work function", "of": {"face": "(0 2 1)", "terminations": ["half a plane of P, with P at 0.83 Å and W at 1.60 Å beneath it as cut", "half a plane of P, with P at 0.20 Å and P at 1.33 Å beneath it as cut"]}, "method": {"name": "r²SCAN on a slab", "program": "dft", "known_error": "In our r²SCAN tests, work functions were 0.2 eV too low on average and up to 0.7 (37 faces of 16 crystals), and five elements' mean surface energies within 21% of measurement; compounds' are untested."}, "notes": ["The surface stress is rough: in our test on one face of a metal, it went from 0.8 to 1.9 N/m with the mesh and the thickness.", "The cut leaves half of one plane on each side, and a face that ends in a whole plane can have very different values.", "The cut breaks 12.6 W–P (2.49 to 2.51 Å), 6.3 P–P (2.16 Å) and 4.2 W–W (3.25 Å) bonds per nm², for the two new faces together.", "The slab's two sides differ, so its energy and stress are their means, and any pair of numbers is in the order of the terminations.", "The slab is bare and stoichiometric. A learned potential (PET-OMat) chose its cut and starting positions, from which r²SCAN relaxed it, with its middle held. A reconstruction may have been missed, and no other thickness was tried.", "The values leave out spin–orbit coupling.", "The remaining notes are on the crystal's structure and ground state.", "A real form can lie above another if it is made at high pressure or temperature. DFT can also misrank two forms, as r²SCAN puts rutile above anatase, and hcp Co above bcc."], "caution": "Some of these results are doubtful; see the notes after them.", "structure": {"cell": {"a": 3.184, "b": 11.17, "c": 4.99}, "sites": [["W", "4a", 0, 0.0934, 0], ["P", "4a", 0, 0.2994, 0.1986], ["P", "4a", 0, 0.4308, 0.8815]], "relaxed_in": "r²SCAN", "starting_structure": "a measured one from the Crystallography Open Database", "slab": {"atoms": 48, "thickness_A": 14.9, "surface_cell": {"a": 6.37, "b": 7.66, "gamma": 102.0}}}, "values": {"mean_surface_energy_J_per_m2": 1.64, "work_function_eV": [5.07, 5.54], "mean_tensile_surface_stress_averaged_over_directions_N_per_m": 3.5, "outer_atoms_move_out_from_slab_middle_A": [{"P": -0.8}, {"P": 0.06}]}, "ground_state": {"method": "r²SCAN", "program": "dft", "energy_above_hull_meV_per_atom": 15, "magnetic_order": "none"}, "notes_on_the_results": {"notes": ["Relaxing forms new P–P bonds of 2.41 Å in place of severed ones.", "It moves P atoms by up to 1.2 Å, so the values are of a face that has rearranged, and may no longer end as it was cut.", "Another cut of this face gives 1.74 J/m², as the mean of its two sides.", "The remaining notes are on the crystal's structure and ground state.", "The crystal lies 15 meV per atom above another structure of this formula, one from our own calculations in space group P-6m2."]}, "run_times": {"this_property": ["The learned potential PET-OMat, first guess at the structure, which DFT may not use (6 atoms): 9 s on 4 vCPUs (AMD EPYC).", "The learned potential PET-OMat, screening and relaxations of candidate slabs, 3 runs (at most 112 atoms): from 32 s (1 face) to 1.8 min (13 faces) on 16 vCPUs (Intel Xeon), summing to 2.9 min.", "r²SCAN relaxation in a fixed cell, 5 runs (cell with vacuum): from 30 s (18 atoms, 96 k-points, 6 steps) to 1.8 min (48 atoms, 30 k-points, 6 steps) on 16 vCPUs (AMD EPYC), summing to 6.1 min.", "r²SCAN single point, 9 runs: from 14 s (6 atoms, 2,244 k-points) to 1.9 min (48 atoms, 72 k-points, cell with vacuum) on 16 vCPUs (AMD EPYC), summing to 6.6 min.", "Together these used 4.2 vCPU-hours.", "These runs were for 5 cuts of its faces together."]}}